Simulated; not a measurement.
{"formula": "NaLiHSiB3O8", "space_group": "P2_1/c", "property": "orbital make-up of the electronic states", "method": {"name": "r²SCAN, with Löwdin's projections of the states", "program": "our DFT code", "known_error": "In our tests on 61 crystals, our DFT code and VASP agreed within 0.05 eV on a centre and 1 point on a share nine times in ten, but another choice of orbitals often changes a share by 10 to 60% of itself, and typically moves a centre by 0.1 eV, or by 0.3 for an early metal's d and 0.7 for a metal's p."}, "notes": ["Our DFT code projects the states on free atoms' orbitals, made orthogonal by Löwdin's method, and our own script averages over energy, so counts and shares are approximate.", "A shell's centre is the mean energy of the middle 80% of its filled states, over all its element's atoms, and its marks are the means around their 10% and 90% points. Its count includes its share of the bonds, so a formally empty shell has one too.", "What a shell has below the lowest energy that is counted, as in the 2s bands of N, O and F, is left out, so its count can be short.", "Energies are from the valence-band top, and states are counted down to −12 eV. A shell may have gaps between its marks, so its centre is a mean and needn't be a level. Weight in a distant band can pull a mark far out, and the centre too.", "The shares of the highest filled and the lowest empty state are means over any states that are degenerate with them. Those within 0.3 eV can differ, since a flatter band nearby can outweigh that state.", "The remaining notes are on the crystal's structure and ground state.", "The gap in r²SCAN is typically 20 to 30% too narrow, by our tests."], "caution": "Some of these results are doubtful; see the notes after them.", "structure": {"cell": {"a": 6.743, "b": 13.808, "c": 7.671, "beta": 124.17}, "sites": [["Na", "4e", 0.028, 0.0081, 0.2451], ["Li", "4e", 0.4587, 0.1994, 0.1296], ["H", "4e", 0.3108, 0.6146, 0.0522], ["Si", "4e", 0.0429, 0.7477, 0.706], ["B", "4e", 0.233, 0.1514, 0.6864], ["B", "4e", 0.3181, 0.6502, 0.5813], ["B", "4e", 0.464, 0.0055, 0.7155], ["O", "4e", 0.029, 0.1536, 0.7101], ["O", "4e", 0.1239, 0.6581, 0.3581], ["O", "4e", 0.1868, 0.222, 0.5235], ["O", "4e", 0.248, 0.0513, 0.6206], ["O", "4e", 0.2743, 0.7159, 0.7069], ["O", "4e", 0.3184, 0.5467, 0.644], ["O", "4e", 0.4537, 0.1734, 0.8844], ["O", "4e", 0.4679, 0.591, 0.1645]], "relaxed_in": "r²SCAN", "starting_structure": "a measured one from the Crystallography Open Database"}, "values": {"filled_shells": {"H 1s": {"electrons_per_atom": 0.4, "centre_eV": -6.88, "lower_mark_eV": -8.4, "upper_mark_eV": -3.8}, "Si 3p": {"electrons_per_atom": 0.9, "centre_eV": -4.59, "lower_mark_eV": -7.2, "upper_mark_eV": -1.6}, "B 2p": {"electrons_per_atom": 1.1, "centre_eV": -5.15, "lower_mark_eV": -7.4, "upper_mark_eV": -2.7}, "O 2p": {"electrons_per_atom": 5.0, "centre_eV": -2.95, "lower_mark_eV": -7.1, "upper_mark_eV": -0.5}}, "shares_within_0.3_eV_of_the_valence_band_top_percent": {"O 2p": 97, "B 2p": 1, "the rest": 2}, "shares_within_0.3_eV_of_the_conduction_band_bottom_percent": {"H 1s": 4, "O 2p": 4, "B 2p": 1, "the rest": 91}, "shares_of_the_highest_filled_state_percent": {"O 2p": 98, "B 2p": 1, "the rest": 1}, "shares_of_the_lowest_empty_state_percent": {"H 1s": 4, "O 2p": 2, "B 2p": 1, "the rest": 93}}, "ground_state": {"method": "r²SCAN", "program": "our DFT code", "energy_above_hull_meV_per_atom": 0, "magnetic_order": "none"}, "notes_on_the_results": {"notes": ["The rest of the states lies in shells that aren't named, such as most elements' outer s, or in no orbital, as between the atoms. At the conduction-band bottom it is so large that the named shells are a poor description. Most metals' empty p shells aren't projected on, so their neighbours' counts and shares take in part of that weight."]}, "run_times": {"this_property": ["Our DFT code, r²SCAN single point with density of states (60 atoms, 48 k-points, 324-point k-mesh for the density of states): 2.5 min on 16 vCPUs (AMD EPYC)."]}}